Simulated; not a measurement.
{"formula": "Nb2CAs", "space_group": "P6_3/mmc", "property": "sound speeds, the Debye temperature, and rough estimates of the thermal conductivity", "method": {"name": "Christoffel's equation for sound, starting from the crystal as relaxed in r²SCAN+rVV10", "program": "dft", "run_in": "r²SCAN+rVV10", "by_quantity": ["Debye temperature, longitudinal speed of sound, transverse speed of sound: r²SCAN+rVV10, from the elastic constants"], "in_general": "The elastic constants, from strained cells in the ground state's own method, give the speeds and the Debye temperature. Cahill's model gives the conductivity of a glass, and Slack's formula a rough one for the crystal, with no scattering calculated and the anharmonicity guessed from Poisson's ratio. In our test on 51 measured crystals, with r²SCAN's elastic constants, Slack's was typically off by a factor of 2.6, either way. The ground state's own program gives the stresses. Our own scripts fit the elastic constants to them, and apply the published formulas."}, "values": {"longitudinal_sound_speed_of_a_polycrystal_in_km/s": 7.08, "shear_sound_speed_of_a_polycrystal_in_km/s": 4.09, "Debye_mean_of_the_sound_speeds_in_km/s": 4.51, "highest_sound_speed_in_any_direction_in_km/s": 7.47, "lowest_sound_speed_in_any_direction_in_km/s": 3.58, "acoustic_impedance_of_a_polycrystal_in_MRayl": 56.1, "Debye_temperature_from_the_elastic_constants_in_K": 554, "least_lattice_thermal_conductivity_at_300_K_by_Cahill's_model_in_W/(m_K)": 1.18, "lattice_thermal_conductivity_at_300_K_by_Slack's_formula_in_W/(m_K)": null}, "structure": {"cell": {"a": 3.334, "c": 11.866}, "sites": [["Nb", "4f", "1/3", "2/3", 0.5945], ["C", "2a", 0, 0, 0], ["As", "2c", "1/3", "2/3", 0.25]], "relaxed_in": "r²SCAN+rVV10", "starting_structure": "a calculated one from the Materials Project"}, "notes_on_the_results": {"notes": ["Sound, from the elastic constants by the DFT code's r²SCAN+rVV10: in a polycrystal 7.08 km/s lengthwise and 4.09 in shear, from a bulk modulus of 221 GPa, a shear modulus of 132 GPa and a density of 7.93 g/cm³. Its acoustic impedance is 56.1 MRayl.", "The three waves' speeds in km/s are 6.70, 4.71 and 3.84 along a; 6.92, 4.71 and 4.71 along c. Over all directions they range from 3.58 to 7.47.", "Debye temperature: 554 K, from a mean speed of 4.51 km/s, which is over the single crystal's directions and weights the slowest waves most.", "Cahill's model gives 1.18 W/(m K) at 300 K for the conductivity that its lattice would have as a glass, which is roughly the least that it could have.", "In r²SCAN+rVV10 it is a metal, whose electrons carry and scatter heat, so Slack's estimate is left out."]}, "run_times": {"this_calculation": ["r²SCAN+rVV10 relaxation in a fixed cell for the elastic constants, 4 runs (8 atoms, 2,400 k-points): from 17 s (3 steps) to 82 s (5 steps) on 16 vCPUs, summing to 3.4 min."]}}